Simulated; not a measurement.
{"formula": "Na4Be3O5", "space_group": "C2/c", "property": "refractive index and optical absorption", "method": {"name": "r²SCAN by independent particles, moved to HSE06's gap, without excitons, local fields, phonons or spin–orbit coupling", "program": "dft", "known_error": "In our tests on 54 crystals with direct gaps over 1.2 eV, it missed the refractive index measured below the gap by 3% on average, while Abbe numbers were about a quarter too high, and absorption near the edge was often only half the measured."}, "notes": ["The onsets rest on HSE06's gap, which is too narrow in such oxides, and leave out excitons, which lower a real edge and so take back some of that error: little of it in MgO, and more than all of it in cubic Li₂O.", "The remaining notes are on the crystal's structure and ground state.", "The gap in r²SCAN is typically 20 to 30% too narrow, by our tests."], "structure": {"cell": {"a": 9.023, "b": 7.056, "c": 9.478, "beta": 117.48}, "sites": [["Na", "8f", 0.1712, 0.1229, 0.0963], ["Na", "8f", 0.1767, 0.4216, 0.5745], ["Be", "4e", 0, 0.2337, 0.25], ["Be", "4e", 0, 0.5186, 0.25], ["Be", "4e", 0, 0.8085, 0.25], ["O", "4e", 0, 0.0219, 0.25], ["O", "8f", 0.0525, 0.3273, 0.894], ["O", "8f", 0.1516, 0.3618, 0.2862]], "relaxed_in": "r²SCAN", "starting_structure": "a calculated one from the Open Quantum Materials Database"}, "values": {"refractive_index_at_long_wavelengths": 1.56, "electronic_permittivity": 2.42, "refractive_index_at_589_nm": 1.57, "birefringence_at_long_wavelengths": 0.009, "birefringence_at_589_nm": 0.01, "abbe_number": 47, "onset_of_direct_absorption_at_1_per_μm_eV": 5.26, "onset_above_band_gap_eV": 0.26, "onset_of_direct_absorption_at_10_per_μm_eV": 6.18, "direct_absorption_at_589_nm_per_μm": 0, "efficiency_of_an_ideal_solar_cell_0.5_μm_thick_by_direct_absorption_percent": 0.0}, "ground_state": {"method": "r²SCAN", "program": "dft", "energy_above_hull_meV_per_atom": 18, "magnetic_order": "none"}, "notes_on_the_results": {"notes": ["Every transition is moved up by 0.97 eV, which makes the least direct gap 5.13 eV, as in HSE06. The band gap in HSE06 is 5.00 eV, and without phonons nothing is absorbed between the two.", "The transition across r²SCAN's least direct gap, at Γ, is weak: its Kane energy 2|p|²/m is 0.82 eV, as a mean over polarisations. That is summed over the 2 transitions within about 0.03 eV of the lowest. The first transition at that point whose mean Kane energy is 1 eV or more lies 0.40 eV higher.", "Some polarisation reaches 1 per μm at 5.16 eV, and at 5.66 eV all of them do, a spread of 0.50 eV. The first polarisation lies at 27° from c and the last along b, 90° apart.", "Up to 12 eV, the mean ε₂, smoothed by 0.1 eV, has peaks of 2.6 at 9.5 eV and 2.2 at 11.6 eV."]}, "run_times": {"this_property": ["HSE06 single point with band energies (24 atoms, 24 k-points, bands at 4 k-points): 21 s on 16 vCPUs (Intel Xeon).", "r²SCAN single point with independent-particle optics (24 atoms, 63 k-points, 135 bands, k·p interpolation between the k-points): 89 s on 4 vCPUs (Intel Xeon).", "r²SCAN single point with independent-particle optics (24 atoms, 63 k-points, 1 k-point for the optics, 39 empty bands): 34 s on 4 vCPUs (Intel Xeon).", "Together these used 14 vCPU-minutes."]}}